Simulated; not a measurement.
{"formula": "MgAg3Zn4", "space_group": "Immm", "property": "electric field gradients and quadrupole couplings", "method": {"name": "r²SCAN", "program": "dft", "known_error": "In our tests on 74 crystals, 83 quadrupole couplings of various elements lay typically 10% from the measured ones, and within 25% four times in five, though small ones can be far off."}, "notes": ["The gradients are for atoms at rest. Vzz is the tensor's principal value of largest size. A coupling is the size of eQVzz/h, for the isotope's tabulated quadrupole moment Q (Stone, IAEA, INDC(NDS)-0833, 2021). A site's number counts its element's sites in the structure's order."], "caution": "Some of these results are doubtful; see the notes after them.", "structure": {"cell": {"a": 3.931, "b": 4.001, "c": 16.019}, "sites": [["Mg", "2a", 0, 0, 0], ["Ag", "2c", 0.5, 0.5, 0], ["Ag", "4j", 0.5, 0, 0.1316], ["Zn", "4i", 0, 0, 0.2494], ["Zn", "4j", 0.5, 0, 0.3674]], "relaxed_in": "r²SCAN", "starting_structure": "a calculated one from the Alexandria database"}, "values": {"sites": {"Mg": {"Vzz_1e21_V_per_m2": -0.54, "asymmetry": 0.95, "isotope": "25Mg", "quadrupole_coupling_size_MHz": 2.62, "highest_NQR_line_MHz": 0.698}, "Ag1": {"Vzz_1e21_V_per_m2": 2.48, "asymmetry": 0.07}, "Ag2": {"Vzz_1e21_V_per_m2": 1.18, "asymmetry": 0.87}, "Zn1": {"Vzz_1e21_V_per_m2": -0.58, "asymmetry": 0.48, "Vzz_axis": "along c", "isotope": "67Zn", "quadrupole_coupling_size_MHz": 1.7, "highest_NQR_line_MHz": 0.489}, "Zn2": {"Vzz_1e21_V_per_m2": 0.43, "asymmetry": 0.78, "Vzz_axis": "along c", "isotope": "67Zn", "quadrupole_coupling_size_MHz": 1.26, "highest_NQR_line_MHz": 0.345}}}, "ground_state": {"method": "r²SCAN", "program": "dft", "energy_above_hull_meV_per_atom": 35, "magnetic_order": "none"}, "notes_on_the_results": {"notes": ["At Zn1, a coarser mesh of k-points changes the gradient by 14%.", "At Zn2, a coarser mesh of k-points changes the gradient by 8%.", "At Mg, Ag1 and Ag2, a coarser mesh of k-points may change the gradient by up to a quarter, or by 0.04 × 10²¹ V/m² where it is small.", "Where the asymmetry is near 1, Vzz's sign and axis say little."]}, "run_times": {"this_property": ["r²SCAN single point with electric field gradients, 2 runs (8 atoms): 15 s (1,600 k-points) and 25 s (3,087 k-points) on 16 vCPUs (AMD EPYC)."]}}